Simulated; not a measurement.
{"formula": "Na2AcIrH8", "space_group": "P-3m1", "property": "spin–orbit splittings at the band edges", "method": {"name": "r²SCAN with spin–orbit coupling", "program": "dft", "known_error": "In our tests on 11 semiconductors with no atom heavier than tellurium, r²SCAN's split-off energies were typically 5% under the measured ones (in Carrier and Wei, arXiv:cond-mat/0403409), while its gaps are usually too narrow, and its spin splittings have had only one test against measurement (Sakano et al., arXiv:1205.3005)."}, "notes": ["The bands, and so the gap, were made self-consistent with spin–orbit coupling, with no atom moved.", "The crystal has an inversion, which with time reversal keeps every level twofold, so no band's spins are split.", "The remaining notes are on the crystal's structure and ground state.", "The gap in r²SCAN is typically 20 to 30% too narrow, by our tests."], "values": {"r²SCAN_gap_without_the_coupling_eV": 2.75, "r²SCAN_gap_with_the_coupling_eV": 2.77, "valence_top_at": "A", "conduction_bottom_at": "M", "valence_spin_splitting_meV": 0, "valence_spin_splitting_coefficient_α_eV_Å": 0, "conduction_spin_splitting_meV": 0, "conduction_spin_splitting_coefficient_α_eV_Å": 0}, "structure": {"cell": {"a": 4.902, "c": 6.625}, "sites": [["Na", "2d", "1/3", "2/3", 0.3785], ["Ac", "1a", 0, 0, 0], ["Ir", "1b", 0, 0, 0.5], ["H", "2d", "1/3", "2/3", 0.0344], ["H", "6i", 0.1569, 0.8431, 0.651]], "relaxed_in": "r²SCAN", "starting_structure": "a calculated one from the Alexandria database"}, "ground_state": {"method": "r²SCAN", "program": "dft", "energy_above_hull_meV_per_atom": 31, "magnetic_order": "none"}, "notes_on_the_results": {"notes": ["Without the coupling, neither edge is a threefold level that lies clear of the other bands, so no split-off energy is given."]}, "run_times": {"this_property": ["r²SCAN+SOC single point with band energies (12 atoms, 100 k-points, with a search for the band edges over many further k-points): 46 s on 16 vCPUs (Intel Xeon)."]}}